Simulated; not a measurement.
{"material": "amorphous SiO₂/largely crystalline HfO₂ with an oxide layer of 75% P and 25% Y", "family": "dipole layers between amorphous silica and largely crystalline hafnia", "design": {"dopant": "P", "codopant": "Y", "share": 25}, "added_cations_1e14_per_cm2": {"P": 5.44, "Y": 1.81}, "method": "Learned potentials made this structure. NEP89 quenched the two films, and PET-MAD relaxed them, and then, with every mass set to 25 u, melted the middle of the stack at 5000 K, held it at 3200 K for 4.5 ps, cooled it to 1400 K in 9 ps and then to 100 K, and relaxed it. r²SCAN at 500 eV (PAW, Γ point, dipole correction) then relaxed it for up to 12 steps, towards 0.12 eV/Å. Atoms tagged 0 stayed where the potentials put them, and those tagged 2 moved as one body. The undoped stacks' and crystalline oxides' values were calculated beforehand in the DFT code, with the same PAW files. A threshold shift is the vacuum step of a blank, which is the same stack with a layer of HfO₂, less this stack's. Each film's order is measured by the strongest Bragg peak of its outermost 12 cations, which is 1 in a perfect crystal. With only that many atoms, even a glass has a sizeable peak by chance. They are mostly atoms that are held during the melt, so either film can be less ordered nearer the layer. A cell counts only if a chain of bonds to oxygen joins the silica to the hafnia. By our own rule, a bond is within 1.25 times the sum of two covalent radii, or 3.1 Å for Ag, Cd, Hg, Tl, Pb, Bi and Po. This test wasn't applied to the blank's cells, or to those of the check against measurements. In trials with P alone, no chain of bonds joined the silica to the hafnia in 3 of 16 cells. The shift of such a cell is that of two separate faces with the oxide between them, and not of a bonded gate stack.", "check_against_measurements": "This method missed its check: for six elements, differences between mean shifts were 0.32 V off, where 0.25 was allowed and predicting no change gives 0.44. That supports a large change's direction, and not its size. The other quantities are unchecked. No measured shift was compared for P. Measured with Y alone, in other stacks: −0.14 V for 0.1 nm of its oxide, and −0.22 V for 0.7 nm (Zheng et al., IEEE Transactions on Electron Devices, 2022).", "limits": "There is no silicon channel, gate metal or fixed charge, and the layer was put at the interface by hand. The potentials have no explicit long-range electrostatics. PET-MAD's energies favour large dipoles more than r²SCAN's do, so it probably exaggerates differences between layers. The slab's free faces can set its gap. The melt's height is fixed by an assumed volume for each oxide, which the added thickness mostly repeats.", "zero_of_the_shifts": "The blank only adds HfO₂ to HfO₂, which should shift nothing, yet its vacuum step lies 0.26 ± 0.05 V from that of the stack with no layer, for an unknown cause. So the zero of these shifts is unsure by about that much, and those from the blank were mostly more negative than the measured ones.", "threshold_shift_of_all_cells_V": {"mean": -0.42, "standard_error": 0.111, "cells": 114, "mean_from_the_stack_with_no_layer": -0.139}, "r2SCAN": {"vacuum_step_hafnia_less_silica_eV": -0.493, "slab_gap_eV": 4.265, "highest_filled_state_shares": {"O": 0.96, "Si": 0.0, "Hf": 0.04, "Y": 0.0, "P": 0.0}, "lowest_empty_state_shares": {"O": 0.4, "Si": 0.0, "Hf": 0.6, "Y": 0.0, "P": 0.0}, "threshold_shift_V": -1.066, "largest_force_left_eV_per_angstrom": 0.096, "dopants": {"P": {"effective_coordination_number": 3.95, "oxygen_bond_angstrom": 1.534, "share_of_its_oxygens_on_Si": 0.33, "share_of_its_oxygens_on_Hf": 0.5}, "Y": {"effective_coordination_number": 4.73, "oxygen_bond_angstrom": 2.219, "share_of_its_oxygens_on_Si": 0.3, "share_of_its_oxygens_on_Hf": 0.5}}, "strongest_Bragg_peak_of_the_outermost": {"Hf": 1.0, "Si": 0.56}, "fewest_bonds_to_cut_to_part_the_films": 7, "Si_O_Si_bridges": 42, "oxygens_on_one_Si": 12, "O_O_bonds": 0}, "structure_from_the_learned_potentials": {"cell_angstrom": [10.5, 10.5, 30.0], "elements": "O O Si O O O O Si Si O O Si O O O Si O O Si Si Si O O Si O O O Si O O Si Si O O O O O Si Si O O O Si Si O O Si O O Si O O O O O O O O O Si O Si Si O O O O Si Si O O Si O Hf O Hf O Hf Hf O O Hf Hf O O O O Hf O O O O O O O Hf O Hf O Hf O Hf O O Hf O O Hf O O O Hf O Hf O O O O O Hf O O O Hf O O O O Hf Hf O Hf Hf Hf O O O Hf O O O O O Hf Y P O O O O O O P P P Y O O O O O O P O O P O O O O", "tags": "01110100010100111001001000001100110001001010111011101010000110101111011111221112112122221122211211111212211122222222111112111212122112122221122211111111111111111111111111", "positions_angstrom": [[2.293, 9.936, 7.134], [7.848, 0.462, 9.819], [5.367, 8.883, 13.498], [2.62, 5.596, 10.459], [10.026, 10.475, 7.339], [1.036, 6.317, 12.464], [7.614, 9.796, 6.031], [3.198, 8.731, 6.54], [0.568, 2.601, 8.607], [6.547, 5.562, 14.389], [9.346, 1.275, 5.242], [4.085, 0.438, 11.729], [1.461, 1.271, 8.615], [9.196, 4.045, 5.374], [5.949, 3.821, 12.147], [6.604, 6.0, 9.728], [6.329, 8.637, 12.234], [6.15, 9.936, 8.186], [1.002, 10.329, 8.034], [7.445, 3.927, 11.632], [3.392, 6.002, 7.416], [3.493, 7.612, 7.693], [3.404, 3.673, 17.906], [0.441, 7.893, 5.74], [5.853, 1.203, 6.224], [0.282, 7.858, 7.381], [1.754, 5.787, 7.483], [6.083, 5.442, 6.682], [7.554, 4.742, 10.216], [5.332, 0.475, 10.692], [0.398, 6.431, 8.192], [9.341, 2.633, 6.163], [5.282, 5.858, 10.646], [3.935, 3.52, 10.642], [2.081, 8.043, 5.468], [0.166, 2.857, 7.065], [4.703, 9.292, 6.058], [2.947, 4.283, 9.639], [6.062, 10.117, 6.57], [10.09, 9.16, 5.158], [3.874, 5.227, 12.852], [6.029, 2.026, 8.685], [5.34, 6.345, 15.259], [9.2, 10.286, 5.934], [0.837, 9.494, 9.421], [1.508, 3.7, 9.254], [1.753, 9.408, 10.733], [9.614, 5.577, 7.596], [9.852, 0.727, 11.523], [4.666, 4.657, 11.619], [9.742, 2.397, 9.51], [6.267, 6.156, 8.125], [4.874, 7.58, 14.268], [4.55, 5.86, 6.215], [2.768, 0.138, 10.85], [10.116, 6.56, 5.228], [7.469, 5.895, 5.908], [5.995, 3.833, 6.686], [8.076, 2.392, 7.143], [6.284, 0.568, 9.373], [4.187, 9.764, 12.85], [9.087, 5.544, 6.019], [8.851, 1.522, 10.496], [3.85, 4.76, 8.386], [2.431, 7.983, 10.841], [9.062, 5.741, 14.966], [7.431, 7.315, 10.264], [1.531, 6.616, 10.996], [6.465, 2.39, 7.168], [7.999, 2.45, 11.455], [0.378, 6.605, 9.786], [7.65, 7.898, 11.746], [6.485, 4.557, 21.206], [7.916, 0.846, 20.708], [4.737, 0.618, 22.832], [8.229, 1.88, 24.411], [6.206, 9.775, 14.57], [1.26, 4.294, 20.4], [0.994, 10.307, 15.112], [6.475, 3.031, 24.84], [3.118, 4.649, 21.154], [8.869, 1.322, 17.275], [9.975, 4.465, 23.309], [9.811, 3.042, 18.109], [4.736, 5.868, 22.827], [9.982, 0.589, 24.785], [1.225, 0.623, 22.828], [4.731, 7.127, 24.408], [2.939, 10.11, 21.23], [6.022, 6.845, 16.618], [9.984, 8.28, 24.838], [8.232, 8.596, 23.025], [4.734, 8.594, 23.02], [6.595, 9.798, 21.212], [8.483, 2.74, 20.18], [4.73, 1.88, 24.411], [7.857, 8.41, 18.429], [3.041, 5.491, 17.597], [6.143, 1.51, 20.138], [3.001, 9.551, 18.173], [3.645, 0.799, 18.868], [1.226, 1.88, 24.41], [2.437, 7.711, 17.303], [1.226, 3.347, 23.018], [1.228, 7.131, 24.405], [1.246, 2.327, 20.186], [9.489, 7.386, 20.455], [4.938, 5.617, 20.73], [6.485, 0.589, 24.783], [4.728, 3.342, 23.016], [2.978, 5.838, 24.77], [9.982, 9.717, 23.312], [8.224, 5.873, 22.828], [2.977, 4.461, 23.306], [8.226, 3.346, 23.02], [1.22, 5.871, 22.825], [2.553, 10.471, 16.418], [1.182, 9.696, 19.043], [4.589, 8.914, 19.347], [9.655, 8.75, 19.123], [0.998, 8.286, 15.304], [2.979, 8.278, 24.836], [9.962, 4.706, 21.198], [4.838, 0.124, 20.55], [6.481, 6.923, 20.262], [6.479, 5.838, 24.784], [1.501, 5.417, 18.876], [6.479, 8.279, 24.842], [6.033, 7.775, 18.378], [6.484, 9.713, 23.314], [8.237, 0.622, 22.83], [1.216, 0.473, 20.684], [8.264, 5.9, 20.736], [6.477, 4.464, 23.311], [4.472, 6.182, 18.835], [9.976, 3.032, 24.838], [2.979, 0.588, 24.778], [8.23, 7.128, 24.412], [2.978, 3.029, 24.836], [3.837, 1.788, 12.639], [10.436, 0.952, 16.193], [1.231, 8.597, 23.014], [9.975, 5.839, 24.78], [2.982, 9.713, 23.311], [3.674, 1.938, 16.872], [9.88, 9.917, 12.335], [1.322, 5.936, 16.118], [7.591, 0.084, 16.366], [8.881, 0.283, 18.931], [8.088, 6.921, 12.944], [8.864, 8.989, 11.654], [9.906, 10.116, 21.101], [2.566, 2.214, 13.486], [8.482, 3.435, 18.797], [6.121, 10.396, 16.004], [2.117, 5.183, 13.966], [10.43, 7.707, 17.488], [5.455, 1.243, 15.896], [1.73, 3.262, 12.804], [7.458, 2.746, 17.847], [2.977, 2.77, 14.853], [8.304, 4.522, 12.894], [8.047, 5.679, 13.925], [1.803, 0.882, 13.662], [9.732, 10.091, 13.807], [1.08, 7.389, 16.549], [0.78, 9.348, 12.069], [8.256, 4.93, 18.937], [5.382, 9.476, 16.985], [3.972, 5.556, 15.631]]}, "structure_after_r2SCAN": {"cell_angstrom": [10.5, 10.5, 30.0], "elements": "O O Si O O O O Si Si O O Si O O O Si O O Si Si Si O O Si O O O Si O O Si Si O O O O O Si Si O O O Si Si O O Si O O Si O O O O O O O O O Si O Si Si O O O O Si Si O O Si O Hf O Hf O Hf Hf O O Hf Hf O O O O Hf O O O O O O O Hf O Hf O Hf O Hf O O Hf O O Hf O O O Hf O Hf O O O O O Hf O O O Hf O O O O Hf Hf O Hf Hf Hf O O O Hf O O O O O Hf Y P O O O O O O P P P Y O O O O O O P O O P O O O O", "tags": "01110100010100111001001000001100110001001010111011101010000110101111011111221112112122221122211211111212211122222222111112111212122112122221122211111111111111111111111111", "positions_angstrom": [[2.293, 9.936, 7.134], [7.839, 0.487, 9.834], [5.405, 8.917, 13.378], [2.642, 5.591, 10.454], [10.026, 10.475, 7.339], [1.069, 6.352, 12.448], [7.614, 9.796, 6.031], [3.198, 8.731, 6.54], [0.568, 2.601, 8.607], [6.542, 5.568, 14.303], [9.346, 1.275, 5.242], [4.069, 0.486, 11.701], [1.461, 1.271, 8.615], [9.196, 4.045, 5.374], [5.987, 3.741, 12.101], [6.645, 5.951, 9.714], [6.309, 8.644, 12.072], [6.15, 9.936, 8.186], [1.002, 10.329, 8.034], [7.481, 3.903, 11.593], [3.392, 6.002, 7.416], [3.493, 7.612, 7.693], [3.449, 3.801, 17.775], [0.441, 7.893, 5.74], [5.853, 1.203, 6.224], [0.282, 7.858, 7.381], [1.754, 5.787, 7.483], [6.083, 5.442, 6.682], [7.556, 4.643, 10.13], [5.321, 0.502, 10.674], [0.398, 6.431, 8.192], [9.341, 2.633, 6.163], [5.337, 5.82, 10.649], [3.961, 3.503, 10.602], [2.081, 8.043, 5.468], [0.166, 2.857, 7.065], [4.703, 9.292, 6.058], [2.948, 4.276, 9.638], [6.062, 10.117, 6.57], [10.09, 9.16, 5.158], [3.927, 5.186, 12.824], [6.029, 2.026, 8.685], [5.375, 6.418, 15.156], [9.2, 10.286, 5.934], [0.841, 9.486, 9.409], [1.51, 3.701, 9.245], [1.77, 9.4, 10.712], [9.614, 5.577, 7.596], [9.929, 0.693, 11.438], [4.714, 4.606, 11.598], [9.731, 2.404, 9.484], [6.267, 6.156, 8.125], [4.894, 7.614, 14.131], [4.55, 5.86, 6.215], [2.758, 0.15, 10.825], [10.116, 6.56, 5.228], [7.469, 5.895, 5.908], [5.995, 3.833, 6.686], [8.076, 2.392, 7.143], [6.283, 0.574, 9.372], [4.2, 9.825, 12.825], [9.087, 5.544, 6.019], [8.88, 1.519, 10.496], [3.85, 4.76, 8.386], [2.468, 7.982, 10.785], [9.046, 5.699, 14.943], [7.524, 7.222, 10.266], [1.561, 6.621, 10.978], [6.465, 2.39, 7.168], [8.113, 2.445, 11.525], [0.393, 6.596, 9.783], [7.676, 7.905, 11.714], [6.623, 4.785, 21.052], [8.036, 1.116, 20.569], [4.875, 0.869, 22.678], [8.367, 2.131, 24.257], [6.328, 9.772, 14.41], [1.392, 4.496, 20.315], [1.038, 10.396, 15.036], [6.613, 3.282, 24.686], [3.263, 4.861, 21.018], [8.876, 1.515, 17.121], [10.113, 4.716, 23.154], [9.853, 3.253, 17.845], [4.874, 6.119, 22.672], [10.12, 0.84, 24.631], [1.363, 0.874, 22.673], [4.869, 7.378, 24.254], [3.076, 10.341, 21.067], [6.088, 6.982, 16.466], [10.122, 8.532, 24.684], [8.37, 8.847, 22.87], [4.871, 8.846, 22.865], [6.741, 10.038, 21.04], [8.603, 2.986, 19.965], [4.867, 2.131, 24.257], [7.962, 8.603, 18.225], [3.132, 5.634, 17.517], [6.248, 1.766, 20.022], [3.108, 9.707, 18.042], [3.792, 0.962, 18.672], [1.364, 2.131, 24.255], [2.546, 7.861, 17.168], [1.364, 3.598, 22.864], [1.366, 7.382, 24.25], [1.359, 2.538, 20.037], [9.573, 7.637, 20.309], [5.071, 5.836, 20.586], [6.623, 0.84, 24.628], [4.866, 3.593, 22.862], [3.116, 6.089, 24.616], [10.119, 9.968, 23.157], [8.362, 6.124, 22.673], [3.115, 4.712, 23.151], [8.364, 3.597, 22.866], [1.358, 6.122, 22.67], [2.607, 10.615, 16.288], [1.297, 9.888, 18.91], [4.719, 9.095, 19.2], [9.742, 8.976, 18.967], [1.098, 8.377, 15.17], [3.117, 8.529, 24.682], [10.078, 4.932, 21.05], [4.976, 0.338, 20.385], [6.607, 7.13, 20.094], [6.617, 6.089, 24.63], [1.595, 5.616, 18.791], [6.617, 8.53, 24.687], [6.146, 7.952, 18.211], [6.622, 9.964, 23.159], [8.375, 0.873, 22.675], [1.338, 0.687, 20.538], [8.397, 6.109, 20.57], [6.615, 4.716, 23.156], [4.573, 6.361, 18.694], [10.114, 3.283, 24.684], [3.117, 0.84, 24.624], [8.368, 7.379, 24.258], [3.116, 3.28, 24.682], [3.807, 1.845, 12.583], [10.467, 0.984, 16.148], [1.369, 8.848, 22.86], [10.113, 6.09, 24.626], [3.12, 9.964, 23.157], [3.756, 2.085, 16.713], [9.912, 9.908, 12.293], [1.385, 6.056, 16.054], [7.581, 0.337, 16.178], [8.916, 0.485, 18.777], [8.088, 7.036, 13.007], [8.88, 9.001, 11.605], [10.024, 10.366, 20.942], [2.511, 2.301, 13.368], [8.559, 3.678, 18.578], [6.146, 10.523, 15.776], [2.165, 5.223, 13.936], [10.54, 7.89, 17.371], [5.398, 1.308, 15.528], [1.714, 3.35, 12.65], [7.488, 3.001, 17.677], [2.888, 2.882, 14.739], [8.314, 4.64, 12.784], [8.047, 5.723, 13.888], [1.73, 0.982, 13.534], [9.738, 10.122, 13.754], [1.18, 7.523, 16.445], [0.804, 9.304, 12.052], [8.375, 5.177, 18.741], [5.435, 9.63, 16.803], [4.016, 5.632, 15.546]]}, "notes_on_the_results": {"note": "This is one small cell. Its step scatters from cell to cell by 0.6 to 1.2 V, depending on the layer, so only the mean of many is a prediction. A state's shares are as the DFT code divides it among the atoms, and another division would give other shares. In 26 of the 114 cells in the mean, cutting 3 bonds or fewer would part the two films. The other 88 have a mean shift of −0.44 ± 0.13 V."}, "run_times": ["melt and quench of 2 cells with the learned potential PET-MAD, 64 runs (170 atoms): 2,610 to 5,539 s each on 4 vCPUs (AMD EPYC, Intel Xeon).", "r²SCAN relaxation, 128 runs (170 atoms): 126 to 662 s each on 16 vCPUs (AMD EPYC, Intel Xeon).", "HSE06 single point, 3 runs (170 atoms): 481 to 887 s each on 16 vCPUs (AMD EPYC, Intel Xeon)."]}